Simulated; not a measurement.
{"formula": "CoGa2Al6", "space_group": "Immm", "property": "plasma frequency and Fermi velocity", "method": {"name": "r²SCAN", "program": "The DFT code and BoltzTraP2 26.3.1", "known_error": "In our tests on 28 metals, its plasma frequencies missed the measured ones by 13% in the median and were mostly too high, most of all in the magnets Fe and FeSn, at 1.7 and 2.6 times the measured."}, "notes": ["BoltzTraP2 interpolated the bands from 1020 irreducible k-points. The sums over the Fermi surface are at 300 K, without spin–orbit coupling. The plasma frequency is Drude's, unscreened. All electrons are taken to have one mean free path λ, which isn't calculated. Correlations that make electrons heavier are left out.", "The remaining notes are on the crystal's structure and ground state.", "r²SCAN puts the magnetic metals Cr, Fe and Co too low in energy beside many of their compounds, so one that has been made can seem unstable, most of all where that element is among its competing phases."], "structure": {"cell": {"a": 4.118, "b": 5.95, "c": 12.454}, "sites": [["Co", "2a", 0, 0, 0], ["Ga", "4i", 0, 0, 0.3325], ["Al", "4h", 0, 0.2788, 0.5], ["Al", "8l", 0, 0.2342, 0.153]], "relaxed_in": "r²SCAN", "starting_structure": "a calculated one from the Alexandria database"}, "values": {"plasma_frequency_eV": 4.72, "rms_fermi_velocity_1e5_m_per_s": 8.5, "resistivity_times_mean_free_path_1e-16_ohm_m2": 20.9, "lowest_plasma_frequency_eV": 4.55, "highest_plasma_frequency_eV": 4.98, "resistivity_times_mean_free_path_along_best_axis_1e-16_ohm_m2": 19.3, "resistivity_times_mean_free_path_along_worst_axis_1e-16_ohm_m2": 23.2}, "ground_state": {"method": "r²SCAN", "program": "dft", "energy_above_hull_meV_per_atom": 16, "magnetic_order": "none"}, "notes_on_the_results": {"notes": ["The plasma frequency is 4.98 eV along b, 4.61 along a and 4.55 along c, with a root mean square of 4.72. On their own k-mesh, these sums have 0.20 states per eV and atom at the Fermi level.", "The resistivity times λ is 19.3 × 10⁻¹⁶ Ω m² along b, 20.7 along a and 23.2 along c, with a harmonic mean of 20.9.", "The remaining notes are on the crystal's structure and ground state.", "The crystal's relaxation began in space group C2/m with 9 atoms in the primitive cell, and ended within 0.03 Å of the higher symmetry of space group Immm."]}, "run_times": {"this_property": ["r²SCAN single point with band energies, 5 runs (9 atoms, 320 k-points): from 9 s (bands at 138 k-points) to 22 s (bands at 418 k-points) on 16 vCPUs (AMD EPYC), summing to 69 s.", "BoltzTraP2, band interpolation and Boltzmann transport, 3 runs (9 atoms, 6 bands): from 12 s (138 irreducible k-points) to 25 s (1,020 irreducible k-points) on 4 vCPUs (AMD EPYC), summing to 51 s.", "Together these used 22 vCPU-minutes."]}}